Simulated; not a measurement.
{"formula": "NbFeB4", "space_group": "Pbam", "property": "relaxed structure and formation energy", "method": {"name": "r²SCAN", "program": "dft", "known_error": "On magnetic metals in our tests, it missed measured formation enthalpies by 0.08 eV per atom and volumes by 2% on average. Its competing phases and elements may have used any of our builds. Put on one zero, their energies agreed within 0.13 meV per atom in nine of ten, but about one magnetic run in fifty ended in another state."}, "notes": ["A learned potential took the relaxation's first steps, and DFT finished it. No distortion of lower symmetry was looked for, except any that an order of spins or orbitals brings, so the crystal may be unstable against one.", "The hull is built from a list of measured and predicted phases of these elements, in the same method. Most of those were relaxed by a learned potential and then loosely by DFT, which in a few left the potential's cell as it was.", "In our tests the cohesive energies of 22 transition metals missed by 0.4 eV per atom on average, and a compound carries its elements' errors in proportion.", "The states at the Fermi level are averaged over about 0.1 eV.", "A label such as B1 counts that element's sites, in the structure's order.", "The formation energy is relative to bcc Nb, ferromagnetic bcc Fe and α-rhombohedral B.", "Our list of phases has no other structure of this formula, so none was compared.", "r²SCAN puts the magnetic metals Cr, Fe and Co too low in energy beside many of their compounds, so one that has been made can seem unstable, most of all where that element is among its competing phases. In our tests, the formation energies of CoSb, Co₂P, Zr₂Co, HfCo₂, FeGe, FeSi and Cr₃Si lay about 0.1 to 0.2 eV per atom above measured ones, but those of Pt's alloys with Cr or Fe (CrPt₃, FePt, FePt₃ and Fe₃Pt) lay about as far below.", "r²SCAN can give a metal moments that are too large, or that the real one lacks, and can choose the wrong order."], "structure": {"cell": {"a": 5.714, "b": 11.083, "c": 3.148}, "sites": [["Nb", "4g", 0.1276, 0.1524, 0], ["Fe", "4g", 0.1353, 0.4093, 0], ["B", "4h", 0.0244, 0.6944, 0.5], ["B", "4h", 0.1164, 0.5479, 0.5], ["B", "4h", 0.1311, 0.9678, 0.5], ["B", "4h", 0.2096, 0.8124, 0.5]], "relaxed_in": "r²SCAN", "before_relaxation": {"source": "a calculated one from the Alexandria database", "space_group": "Pbam", "cell": {"a": 5.721, "b": 11.126, "c": 3.169}, "sites": [["Nb", "4g", 0.1296, 0.1533, 0], ["Fe", "4g", 0.1372, 0.41, 0], ["B", "4h", 0.0217, 0.6944, 0.5], ["B", "4h", 0.1158, 0.548, 0.5], ["B", "4h", 0.131, 0.9673, 0.5], ["B", "4h", 0.2091, 0.8123, 0.5]]}}, "values": {"formation_energy_eV_per_atom": -0.378, "energy_above_hull_meV_per_atom": 118, "cohesive_energy_eV_per_atom": 6.35, "band_gap_eV": 0.0, "states_at_fermi_level_per_eV_per_atom": 0.36, "unenhanced_sommerfeld_coefficient_mJ_per_K2_per_mol_of_atoms": 0.86, "density_g_per_cm3": 6.4, "volume_Å3_per_atom": 8.31, "magnetic_order": "antiferromagnetic", "kind_of_order_is_decided_in_this_method": true, "net_moment_μB_per_formula_unit": 0.0, "dimensions_of_bonding": 3, "is_polar": false, "nearest_neighbours_Å": {"B–B": 1.66, "Fe–B": 2.1, "Nb–B": 2.44}, "neighbours": {"Nb": "14 B at 2.44 to 2.58 Å, 4 Fe at 2.85 to 3.02 Å and 2 Nb at 3.15 Å", "Fe": "10 B at 2.10 to 2.20 Å, 1 Fe at 2.54 Å and 4 Nb at 2.85 to 3.02 Å", "B1": "3 B (1 at 1.68, 1 at 1.71 and 1 at 1.80 Å), 2 Fe at 2.15 Å and 4 Nb (2 at 2.47 and 2 at 2.58 Å)", "B2": "3 B (1 at 1.69, 1 at 1.70 and 1 at 1.71 Å), 4 Fe (2 at 2.18 and 2 at 2.20 Å) and 2 Nb at 2.44 Å", "B3": "3 B (1 at 1.66, 1 at 1.69 and 1 at 1.78 Å), 2 Fe at 2.16 Å and 4 Nb (2 at 2.54 and 2 at 2.58 Å)", "B4": "3 B (1 at 1.68, 1 at 1.78 and 1 at 1.80 Å), 2 Fe at 2.10 Å and 4 Nb (2 at 2.52 and 2 at 2.55 Å)"}, "lowest_mixture_of_other_formulas": [{"formula": "Nb5B12", "space_group": "R-3m", "share_of_atoms": 0.567, "formation_energy_eV_per_atom": -0.719, "structure_is_from": "our own calculations"}, {"formula": "FeB", "space_group": "Cmcm", "share_of_atoms": 0.333, "formation_energy_eV_per_atom": -0.265, "structure_is_from": "the Materials Project"}, {"formula": "B", "share_of_atoms": 0.1}], "energy_above_that_mixture_meV_per_atom": 118}, "run_times": {"relaxation_and_ground_state": ["The learned potential PET-OMat, first guess at the structure, which DFT may not use (24 atoms): 11 s on 4 vCPUs (Intel Xeon).", "r²SCAN single point (24 atoms, 40 k-points, spin-polarised): 31 s on 4 vCPUs (Intel Xeon).", "r²SCAN single point, 23 runs: from 15 s (24 atoms, 240 k-points, light settings) to 1.7 min (48 atoms, 320 k-points, spin-polarised) on 16 vCPUs (Intel Xeon), summing to 17 min.", "r²SCAN relaxation, 6 runs (spin-polarised): from 30 s (24 atoms, 210 k-points, 5 steps) to 85 s (48 atoms, 100 k-points, 7 steps) on 16 vCPUs (Intel Xeon), summing to 5.0 min.", "r²SCAN single point, 4 runs (spin-polarised, light settings): from 3.1 min (24 atoms, 240 k-points) to 7.4 min (48 atoms, 120 k-points) on 16 vCPUs (Intel Xeon), summing to 17 min.", "r²SCAN single point with band energies (48 atoms, 320 k-points, bands at 135 k-points, spin-polarised): 2.1 min on 16 vCPUs (Intel Xeon).", "Together these used 11 vCPU-hours."]}}